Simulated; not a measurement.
{"formula": "Pb(SeO3)2", "space_group": "P2_1/c", "property": "relaxed structure and formation energy", "method": {"name": "r²SCAN", "program": "dft", "known_error": "On oxides and halides in our tests, it missed measured formation enthalpies by 0.07 eV per atom and volumes by 1% on average. Its competing phases and elements may have used any of our builds. Put on one zero, their energies agreed within 0.13 meV per atom in nine of ten, but about one magnetic run in fifty ended in another state."}, "notes": ["A learned potential took the relaxation's first steps, and DFT finished it. No distortion of lower symmetry was looked for, except any that an order of spins or orbitals brings, so the crystal may be unstable against one.", "The values with spin–orbit coupling rest on a further run, with no atom moved. All the others leave it out. In our tests on four compounds of Pb, formation energies lay 0.12 eV per atom below measured enthalpies on average without the coupling, and 0.03 below with it.", "The hull is built from a list of measured and predicted phases of these elements, in the same method. Most of those were relaxed by a learned potential and then loosely by DFT, which in a few left the potential's cell as it was.", "Without spin–orbit coupling, which lowers free atoms of Tl, Pb, Bi and Po, the cohesive energy is too high.", "A label such as O1 counts that element's sites, in the structure's order.", "The formation energy is relative to fcc Pb, trigonal Se and O₂ molecules.", "The gap in r²SCAN is typically 20 to 30% too narrow, by our tests."], "structure": {"cell": {"a": 4.866, "b": 8.874, "c": 7.18, "beta": 110.12}, "sites": [["Pb", "2a", 0, 0, 0], ["Se", "4e", 0.363, 0.1537, 0.6893], ["O", "4e", 0.0824, 0.062, 0.7308], ["O", "4e", 0.276, 0.1618, 0.2086], ["O", "4e", 0.3685, 0.6526, 0.58]], "relaxed_in": "r²SCAN", "before_relaxation": {"source": "a calculated one from the Materials Project", "space_group": "P2_1/c", "cell": {"a": 4.979, "b": 9.027, "c": 7.305, "beta": 110.23}, "sites": [["Pb", "2a", 0, 0, 0], ["Se", "4e", 0.3595, 0.1515, 0.6862], ["O", "4e", 0.0858, 0.0568, 0.7298], ["O", "4e", 0.2747, 0.164, 0.2067], ["O", "4e", 0.3668, 0.6534, 0.5863]]}}, "values": {"formation_energy_eV_per_atom": -0.836, "energy_above_hull_meV_per_atom": 94, "cohesive_energy_eV_per_atom": 3.61, "band_gap_eV": 1.88, "gap_is_direct": false, "least_direct_gap_eV": 2.17, "density_g_per_cm3": 5.26, "volume_Å3_per_atom": 16.17, "magnetic_order": "none", "formation_energy_with_spin_orbit_eV_per_atom": -0.804, "band_gap_with_spin_orbit_eV": 1.9, "least_direct_gap_with_spin_orbit_eV": 2.19, "dimensions_of_bonding": 3, "is_polar": false, "nearest_neighbours_Å": {"Se–O": 1.7, "Pb–O": 2.16}, "neighbours": {"Pb": "6 O (2 at 2.16, 2 at 2.17 and 2 at 2.18 Å) [PbO₆ octahedron, angles 79 to 101°]", "Se": "3 O (1 at 1.70, 1 at 1.71 and 1 at 1.72 Å) [SeO₃ trigonal pyramid]", "O1": "1 Se at 1.70 Å and 1 Pb at 2.18 Å (Se–O–Pb 133°)", "O2": "1 Se at 1.71 Å and 1 Pb at 2.17 Å (Se–O–Pb 134°)", "O3": "1 Se at 1.72 Å and 1 Pb at 2.16 Å (Se–O–Pb 123°)"}, "lowest_mixture_of_other_formulas": [{"formula": "PbSeO4", "space_group": "P2_1/c", "share_of_atoms": 0.667, "formation_energy_eV_per_atom": -1.043, "structure_is_from": "the Materials Project"}, {"formula": "SeO2", "space_group": "P4_2/mbc", "share_of_atoms": 0.333, "formation_energy_eV_per_atom": -0.705, "structure_is_from": "the Materials Project"}], "energy_above_that_mixture_meV_per_atom": 94}, "measured": ["Measured on Pb(SeO3)2 (monoclinic): density 5.461 g/cm³ (X-ray diffraction)."], "notes_on_the_results": {"notes": ["Through its 6 O, Pb shares corners with 6 Se. Through its 3 O, Se shares corners with 3 Pb.", "Learned potentials relaxed some other structures of this formula and put them higher, and DFT didn't calculate them. The nearest is in space group Pbcn, and is estimated to lie about 90 meV per atom higher.", "The relaxed crystal is itself among the listed phases, one from the Materials Project, and the Materials Project or the COD lists a sample in its space group.", "No moments survive from a start with parallel spins.", "The band gap is indirect, from Γ to a point near k = (0.33, 0, −0.67). The least direct gap lies at a point near k = (0.19, 0, −0.37). Here k is in the reciprocal axes of the conventional cell."]}, "run_times": {"relaxation_and_ground_state": ["r²SCAN single point, 2 runs (18 atoms): 7 s (24 k-points) and 12 s (40 k-points, spin-polarised) on 4 vCPUs.", "r²SCAN single point (18 atoms, 144 k-points): 8 s on 16 vCPUs (AMD EPYC).", "r²SCAN relaxation (18 atoms, 40 k-points, 9 steps): 28 s on 4 vCPUs (Intel Xeon 6975P-C).", "r²SCAN single point with band energies, 2 runs (18 atoms, 40 k-points): 5 s (bands at 43 k-points) and 8 s (bands at 101 k-points) on 16 vCPUs (AMD EPYC).", "r²SCAN single point with band energies (18 atoms, 40 k-points, bands at 27 k-points): 11 s on 4 vCPUs (AMD EPYC 9R45).", "r²SCAN+SOC single point with band energies (18 atoms, 24 k-points, bands at 15 k-points): 15 s on 16 vCPUs (AMD EPYC).", "Together these used 13 vCPU-minutes."]}}